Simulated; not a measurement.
{"formula": "Ag3RuI2F6", "space_group": "C2/m", "property": "magnetic ground state among collinear orders", "method": {"name": "r²SCAN", "program": "dft", "known_error": "On insulators without a U in our tests, it told rightly whether a magnet has a net moment or is an antiferromagnet in 124 of 135, missed measured ordered moments by 0.4 μB on average, and gave an order to 9 of 22 that really have none. Its competing phases and elements may have used any of our builds. Put on one zero, their energies agreed within 0.13 meV per atom in nine of ten, but about one magnetic run in fifty ended in another state."}, "notes": ["The moments are spins alone, and a site's is that within a sphere whose radius is about 0.4 of its atom's shortest bond. That holds only a third to three quarters of a 4d or 5d ion's spin.", "A label such as F1 counts that element's sites, in the structure's order.", "The values with spin–orbit coupling rest on a further run, with no atom moved and the spins started along c. All the others leave it out.", "The magnetic orders were compared without spin–orbit coupling, which is strong on Ru, and can change which is lowest."], "caution": "Some of these results are doubtful; see the notes after them.", "structure": {"cell": {"a": 13.826, "b": 7.196, "c": 4.909, "beta": 91.54}, "sites": [["Ag", "2a", 0, 0, 0], ["Ag", "4f", 0.25, 0.25, 0.5], ["Ru", "2d", 0, 0.5, 0.5], ["I", "4i", 0.1915, 0, 0.1189], ["F", "4i", 0.3868, 0, 0.7034], ["F", "8j", 0.0564, 0.3133, 0.7198]], "relaxed_in": "r²SCAN", "starting_structure": "a calculated one from the Alexandria database"}, "values": {"magnetic_order": "antiferromagnetic", "kind_of_order_is_decided_in_this_method": true, "net_moment_μB_per_formula_unit": 0.0, "site_moments_μB": {"Ru": [1.56, -1.56], "F1": [0.11, -0.11], "F2": [0.11, -0.11]}, "with_spin_orbit": {"sizes_of_spin_moments_μB": {"Ru": 1.56}}, "without_it_on_the_same_k_points": {"sizes_of_spin_moments_μB": {"Ru": 1.56}}, "list_of_orders": [{"order": "the ground state's order (spins opposed in all of the Ru–Ru pairs at 4.91 Å, none at 7.20 Å and all at 7.79 Å)", "energy_meV_per_magnetic_atom": -3.7}, {"order": "spins opposed in none of the Ru–Ru pairs at 4.91 Å, none at 7.20 Å and all at 7.79 Å", "energy_meV_per_magnetic_atom": -3.6}, {"order": "spins opposed in all of the Ru–Ru pairs at 4.91 Å, all at 7.20 Å and half at 7.79 Å", "energy_meV_per_magnetic_atom": -2.6}, {"order": "spins opposed in none of the Ru–Ru pairs at 4.91 Å, all at 7.20 Å and half at 7.79 Å", "energy_meV_per_magnetic_atom": -2.1}, {"order": "parallel spins", "energy_meV_per_magnetic_atom": 0}]}, "ground_state": {"method": "r²SCAN", "program": "dft", "energy_above_hull_meV_per_atom": 0}, "notes_on_the_results": {"notes": ["By their coarse meshes of k-points, the list's energies can be several meV off.", "Spins are opposed in all of the Ru–Ru pairs at 4.91 Å.", "This is the lowest state found from seven collinear starts. The list's distances and energies, per Ru, are from rougher runs with fewer k-points, on the structure relaxed from parallel spins. With the full k-points, and relaxed only where that promised a gain, this state lies 3.7 meV per Ru below parallel spins. Relaxing this order promised next to no gain, so its structure is the one to which the parallel start relaxed. The list leaves out further states, from −1.1 up.", "The ground state's band edges weren't searched for again with spin–orbit coupling, so its gap with that may be too wide.", "Without a U, the gap in r²SCAN of a compound with moments on an open d shell can be several times too narrow."]}}